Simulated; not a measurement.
{"formula": "Ba3ZnOs2O9", "space_group": "P6_3/mmc", "property": "relaxed structure and formation energy", "method": {"name": "r²SCAN", "program": "dft", "known_error": "On oxides and halides in our tests, it missed measured formation enthalpies by 0.07 eV per atom and volumes by 1% on average. Its competing phases and elements may have used any of our builds. Put on one zero, their energies agreed within 0.13 meV per atom in nine of ten, but about one magnetic run in fifty ended in another state."}, "notes": ["A learned potential took the relaxation's first steps, and DFT finished it. No distortion of lower symmetry was looked for, except any that an order of spins or orbitals brings, so the crystal may be unstable against one.", "The values with spin–orbit coupling rest on a further run, with no atom moved and the spins started along c. All the others leave it out.", "The hull is built from a list of measured and predicted phases of these elements, in the same method. Most of those were relaxed by a learned potential and then loosely by DFT, which in a few left the potential's cell as it was.", "In our tests the cohesive energies of 22 transition metals missed by 0.4 eV per atom on average, and a compound carries its elements' errors in proportion.", "A label such as Ba1 counts that element's sites, in the structure's order.", "The formation energy is relative to bcc Ba, hcp Zn, hcp Os and O₂ molecules.", "Its gap is called direct or indirect in the zone of the magnetic cell, which is twice as large as the crystal's primitive cell and folds its bands.", "With spin–orbit coupling a gap in r²SCAN is usually too narrow, so it needn't be nearer the real one than the gap without.", "The magnetic orders were compared without spin–orbit coupling, which is strong on Os, and can change which is lowest.", "r²SCAN can choose the wrong magnetic order, or give one to a crystal that really has none."], "caution": "Some of these results are doubtful; see the notes after them.", "values": {"formation_energy_eV_per_atom": -2.134, "energy_above_hull_meV_per_atom": 0, "cohesive_energy_eV_per_atom": 5.43, "band_gap_eV": 1.2, "gap_is_direct": false, "least_direct_gap_eV": 1.3, "density_g_per_cm3": 8.1, "volume_Å3_per_atom": 13.68, "magnetic_order": "antiferromagnetic", "kind_of_order_is_decided_in_this_method": true, "net_moment_μB_per_formula_unit": 0.0, "formation_energy_with_spin_orbit_eV_per_atom": -2.133, "band_gap_with_spin_orbit_eV": 0.93, "dimensions_of_bonding": 3, "is_polar": false, "nearest_neighbours_Å": {"Os–O": 1.92, "Zn–O": 2.11, "Ba–O": 2.89}, "neighbours": {"Ba1": "12 O (6 at 2.90 and 6 at 2.91 Å) [BaO₁₂ anticuboctahedron]", "Ba2": "12 O (3 at 2.89, 6 at 2.90 and 3 at 2.92 Å) [BaO₁₂ cuboctahedron]", "Zn": "6 O at 2.11 Å [ZnO₆ octahedron]", "Os": "6 O (3 at 1.92 and 3 at 2.03 Å) and 1 Os at 2.54 Å [OsO₆ octahedron, angles 85 to 93°]", "O1": "2 Os at 2.03 Å (78° apart) and 4 Ba (2 at 2.89 and 2 at 2.90 Å)", "O2": "1 Os at 1.92 Å, 1 Zn at 2.11 Å (Os–O–Zn 179°) and 4 Ba (2 at 2.90, 1 at 2.91 and 1 at 2.92 Å)"}, "shortest_distances_of_other_pairs_Å": {"Ba–Os": 3.49, "Ba–Zn": 3.53}, "lowest_mixture_of_other_formulas": [{"formula": "Ba2ZnOsO6", "space_group": "Fm-3m", "share_of_atoms": 0.667, "formation_energy_eV_per_atom": -2.149, "structure_is_from": "the Materials Project"}, {"formula": "Ba2OsO5", "space_group": "Pnma", "share_of_atoms": 0.2, "formation_energy_eV_per_atom": -2.258, "structure_is_by_analogy": true}, {"formula": "Ba2Os3O9", "space_group": "I23", "share_of_atoms": 0.117, "formation_energy_eV_per_atom": -1.839, "structure_is_by_analogy": true}, {"formula": "Os", "share_of_atoms": 0.017}], "energy_above_that_mixture_meV_per_atom": -36}, "structure": {"cell": {"a": 5.797, "c": 14.104}, "sites": [["Ba", "2b", 0, 0, 0.25], ["Ba", "4f", "1/3", "2/3", 0.0875], ["Zn", "2a", 0, 0, 0], ["Os", "4f", "1/3", "2/3", 0.6598], ["O", "6h", 0.5089, 0.0178, 0.25], ["O", "12k", 0.1732, 0.3464, 0.5849]], "relaxed_in": "r²SCAN", "before_relaxation": {"source": "a calculated one from the Open Quantum Materials Database", "space_group": "P6_3/mmc", "cell": {"a": 5.801, "c": 14.086}, "sites": [["Ba", "2b", 0, 0, 0.25], ["Ba", "4f", "1/3", "2/3", 0.0876], ["Zn", "2a", 0, 0, 0], ["Os", "4f", "1/3", "2/3", 0.6613], ["O", "6h", 0.5045, 0.009, 0.25], ["O", "12k", 0.1727, 0.3454, 0.5852]]}}, "notes_on_the_results": {"notes": ["Through its 12 O, Ba1 shares faces with 6 Ba, 2 Zn and 6 Os, and corners with 12 Ba. Through its 12 O, Ba2 shares faces with 7 Ba, 3 Zn and 4 Os, and corners with 9 Ba and 3 Os. Through its 6 O, Zn shares faces with 8 Ba, and corners with 6 Os. Through its 6 O, Os shares faces with 7 Ba and 1 Os, and corners with 3 Ba and 3 Zn.", "Another structure of this formula, one from Alexandria in space group P-3m1, lies 4 meV per atom below the crystal, which counts as a tie, and its volume is about 4% smaller.", "Its band edges weren't searched for again with spin–orbit coupling, so its gap with that may be too wide.", "Without a U, the gap in r²SCAN of a compound with moments on an open d shell can be several times too narrow."]}, "run_times": {"relaxation_and_ground_state": ["The learned potential PET-MAD, first guess at the structure, which DFT may not use (30 atoms): 20 s on 4 vCPUs (Intel Xeon).", "r²SCAN single point, 6 runs (30 atoms): from 37 s to 88 s (both of those: 50 k-points, spin-polarised, light settings) on 4 vCPUs (Intel Xeon), summing to 5.7 min.", "r²SCAN single point, 14 runs (spin-polarised): from 19 s (30 atoms, 50 k-points, light settings) to 55 s (60 atoms, 36 k-points, light settings) on 16 vCPUs, summing to 8.1 min.", "r²SCAN relaxation, 7 runs (spin-polarised): from 16 s (60 atoms, 12 k-points, 6 steps) to 95 s (60 atoms, 30 k-points, 6 steps) on 16 vCPUs, summing to 4.5 min.", "r²SCAN single point with band energies, 3 runs (60 atoms, spin-polarised): from 34 s (8 k-points, bands at 12 k-points) to 3.1 min (72 k-points, bands at 40 k-points) on 16 vCPUs, summing to 4.4 min.", "r²SCAN+SOC single point with band energies (60 atoms, 8 k-points, bands at 12 k-points): 61 s on 16 vCPUs (AMD EPYC).", "Together these used 5.2 vCPU-hours."]}}